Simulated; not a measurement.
{"film": "amorphous In–Ga–Zn oxide (In:Ga:Zn = 10:1:1)", "defect": "a proton", "series": "Protons in whole cells of amorphous In–Ga–Zn oxides, from film to film", "method": "Plane-wave PAW DFT in our DFT code, at the one k-point (¼, ¼, ¼) and at the film's own fixed lattice. r²SCAN found the structures, with the middle of a smooth cutoff at 330 eV in the searches and then at 540 eV. HSE06, DD-PBE0 and HISS are single points at those structures, at 510 eV. DD-PBE0 has 1/ε∞ = 0.25 of exact exchange, by the film's calculated ε∞, and HISS is a double range-separated hybrid. An even number of electrons was relaxed without spin, and then tested for a lower magnetic state in r²SCAN, but not in the hybrids. \"HSE06, relaxed\" has each structure converged again in HSE06. The search alone was at the k-point (½, ½, ½). A site is named by the metals about its O in the perfect film. The proton was relaxed from three starts on every O, and from more on the lower ones, with no anneal of the film. The hydride was relaxed in holes throughout the cell, and again about the lowest. A minimum or a hop wasn't kept if its atoms that move over 0.5 Å are 20 or more, and form a chain across the cell, and so join their own images. A glass can relax for good when it's disturbed. So at low or limiting minima the defect was undone and the film relaxed, and any gain of over 0.05 eV was added back there, and at each minimum that is nearer to that film than to the first. That test can miss a gain, so a low site may still owe some of its depth to one. It can also find a gain that a form hadn't taken, which puts that form too high. H⁻ was also searched at a few single sites of the same cell, at (¼, ¼, ¼) and with its hops. The lowest of those forms count too where, after tests for a chain and for a gain, they lie clearly under the others in r²SCAN or in a hybrid's single point. At −1, H was also searched throughout the cell as a hydroxyl beside two electrons that metals trap, mostly by drawing two metals together as the O between them made way. That search was at (¼, ¼, ¼), and passed over any form whose undoing left the glass itself lower. Each such form has its own correction for images. It had no hops, so how fast it arises is unknown. The table's energies are r²SCAN single points at 540 eV on the search's structures. An O's lowest minimum may also be one that the search for hops came upon, and the low sites were searched hardest. The cell's lowest were relaxed again at 540 eV. A linear fit of ours, of the hybrids' energies to interatomic distances, then picked any further minima of charge +1 that a hybrid might put under the lowest, and up to three of those were converged too. One was passed over if it lay in another relaxed film, or if its own or a neighbour's undoing showed a gain in r²SCAN, or by that fit one of over half its depth in a hybrid. No value is the fit's. A formation energy has the Fermi level at the same method's conduction edge, with the atoms at rest, counts O from ½O₂ and H from ½H₂, and has Kumagai and Oba's correction for a charge's images, as the mean over the cell's converged structures at that charge. The level is the Fermi level at which the lowest forms that were found at the two charges tie, wherever they lie in the cell. It's counted from that edge, so one in the gap is negative. Lengths, charges and harmonic wavenumbers are r²SCAN's. In, Ga and Zn count as bonded to O within 2.65, 2.35 and 2.5 Å, and to H within 2.45, 2.2 and 2.25. A bond to O is broken or made if it passes that by 0.15 Å on both sides.", "film's_making": "The film is modelled by 7 cubic, periodic and stoichiometric cells of 177 atoms, with no surface and no hydrogen of their own. A learned potential cooled each from a melt, at 30 K/ps from 1,900 to 700 K, at no pressure. Most compositions were cooled more slowly, but those like this one then tend to crystallise. 1 more of this film's cells was dropped for beginning to crystallise. r²SCAN relaxed the cells to zero pressure, though a cube keeps a shear stress of about 1 GPa, and aged them: it put a vacancy (neutral, and +2) or a proton at each O, or a hydride beside each metal atom, relaxed, undid that and relaxed again, and kept any form that was over 0.04 eV lower with no O–O or metal–metal bond. A wider search can still find lower ones. A sputtered or ALD film isn't made so, and its structure may differ.", "known_errors": "In six cells of different compositions, r²SCAN's search for the proton went on with more starts at every O and about 70% more hops, which lowered the lowest site in one, by 0.06 eV. An anneal by a learned potential, of 32 ps at up to 900 K, then led to a deeper site in two, by 0.12 and 0.18 eV (9 and 15% of the long-range barrier), or in all six, by up to 0.5, if changes that span the cell count. None of those cells was of lowered density. Some of a site's depth in a hybrid may be a gain of the film's that r²SCAN lacks. The remaining tests were of defects at single sites in such films. Forms in five compositions were relaxed again in cells eight times as large, in r²SCAN at the lower cutoff and with no new search. Some bare vacancies then gave their electrons to the band, and fell by 0.4 to 1.5 eV (30% of r²SCAN's gap or more), so the small cell can hold forms that a film wouldn't. They were all three neutral ones whose filled level lay within 0.3 eV of the conduction edge, three of 13 from there to 0.7, and seven of nine at +1 within 0.6, but none of 13 deeper forms. With electrons kept at the defect, 39 levels moved by 0.05 eV (root mean square; 4% of that gap), and 81 formation energies by 0.06, but 20 others, in which more than five atoms move over 0.5 Å, by 0.18 (15%). At the same structures, 16 r²SCAN levels differed in VASP by 0.04 eV, and 40 formation energies by 0.07 (root mean squares; 3 and 5% of the gap). From each method's conduction edge, 29 levels lay on average 0.57 eV higher in r²SCAN than in the RPA with G₀W₀'s edge, and 0.40 higher in HSE06 (19 and 14% of G₀W₀'s gap). DD-PBE0's and HISS's differed from the RPA's by 2 and 5% of it (root mean squares), though their gaps are 17% wider. Those tests were made before the hydroxyl was searched at −1. With about twice the starts its energy stayed within 0.05 eV at 17 of 24 sites, fell at six, by up to 0.3 eV (about 25% of r²SCAN's gap), and rose at one, by 0.4. A site then also starts from the whole cell's other minima, which lowered about one in eight, by a median of 0.3 eV and up to 1.2. Others may be missed by as much. In cells eight times as large, 20 forms with two electrons trapped beside one H were relaxed again too. Five of the nine whose filled level lay over r²SCAN's conduction edge or within 0.3 eV of it gave them to the band, but none of 11 deeper ones. With their electrons kept, their levels moved by 0.05 eV (root mean square; 3% of r²SCAN's gap). With the hydroxyl, 13 r²SCAN levels differed in VASP by 0.02 eV (2% of the gap), and 11 lay on average 0.57 eV over the RPA's, HSE06's 0.36 over, DD-PBE0's 0.04 under and HISS's 0.06 over (19, 12, 1 and 2% of G₀W₀'s gap). The correction for images puts its whole charge at the H, which by a model of two point charges lowers its level by about 0.02 eV.", "lab_check": "We found no measured thermodynamic level or formation energy of this defect in an amorphous film, so those and their trends with composition are unchecked. r²SCAN and HSE06 make H a shallow donor in crystalline ZnO, In₂O₃ and β-Ga₂O₃, as H or muonium is observed to be, while DD-PBE0 and HISS put its (+1/−1) level 0.3 eV under β-Ga₂O₃'s conduction edge. In dense amorphous InGaZnO₄ each method makes the lowest H⁺ stabler than the lowest H⁻ up to the conduction edge, in all eight cells, and in HSE06 no neutral atom was stable at any of 58 sites, as measured carriers and muons imply. A hydroxyl beside two trapped electrons, which was searched after that check, is stabler than the cell's lowest H⁺ at the edge in one of them in DD-PBE0 and HISS, and in none in r²SCAN or HSE06. With no bar set, H⁻'s filled level there (at the 50 or so sites where it stood out from the valence band) was on average 27% shallower in HSE06 than a measured state that grows with H but may be OH's, and 3 to 6% deeper in HISS and DD-PBE0. Five of hydrogen's harmonic wavenumbers in crystalline ZnO and In₂O₃ were 5.3% from measured ones in r²SCAN (root mean square, with the stretches' anharmonicity taken out), which just misses our bar of 5%. HSE06's gap of amorphous InGaZnO₄ is 21% under measured ones, and DD-PBE0's and HISS's are 8 to 9% over.", "cell": {"name": "cell 7", "atoms": "In60 Ga6 Zn6 O105", "side_Å": 13.43, "film's_density_g/cm³": 6.57, "defects_per_cm³": "4e+20"}, "table_in_r²SCAN": {"columns": "the O and its metals; and at its lowest minimum, H's distances to that O and to the next in Å, the furthest move of an atom of the film in Å, and the energy. Energies are in eV, over the table's lowest.", "rows": ["72 In3 0.986 1.86 0.8 0.65", "73 In3Zn 0.995 1.87 0.7 0.56", "74 In3Ga 0.992 1.70 0.6 1.20", "75 In2GaZn 0.996 1.70 1.6 1.58", "76 In4 0.980 2.39 0.9 1.64", "77 In4 0.982 2.06 1.1 0.55", "78 In4 0.967 2.08 1.4 0.91", "79 In3 1.004 1.63 0.8 0.89", "80 In3Zn 0.990 1.77 1.0 0.51", "81 In3Ga 0.986 1.76 1.1 0.51", "82 In3 0.967 2.62 0.7 0.86", "83 In3Zn 0.985 1.92 0.8 0.80", "84 In3Zn 0.989 1.79 0.3 0.22", "86 In3 0.981 2.08 1.1 0.27", "87 In3 1.035 1.57 0.4 0.50", "88 In2Ga 1.013 1.55 0.8 1.10", "89 In2Ga 1.025 1.47 1.0 0.57", "90 In3 0.985 1.71 0.9 0.67", "91 In3 0.984 1.95 0.3 0.77", "92 In4 0.994 1.81 1.0 0.79", "93 In4 0.992 1.82 0.7 0.83", "94 In3 0.985 1.85 1.4 0.37", "95 In3Ga 0.969 1.99 0.6 1.09", "96 In3Ga 0.970 2.68 1.5 0.73", "97 In2Ga 0.990 1.85 0.5 0.83", "98 In4 0.993 1.83 0.6 0.93", "99 In4 0.977 2.26 0.5 0.72", "100 In2Ga 0.988 1.60 1.1 0.31", "101 In2Zn 1.025 1.63 0.8 0.84", "102 In2Ga 1.038 1.52 0.7 0.58", "103 In2GaZn 0.974 2.27 1.4 0.44", "104 In2Ga 0.988 2.00 1.1 0.63", "105 In3 1.016 1.62 0.5 0.36", "106 In2Ga 0.985 1.79 1.4 0.39", "107 In4Zn 0.980 1.92 1.0 0.95", "108 In3Zn 0.972 2.21 0.7 1.05", "109 In4 0.983 2.08 1.4 0.70", "110 In4 0.966 2.14 0.9 0.99", "111 In4 0.988 1.97 0.8 0.91", "112 In4 1.006 1.68 1.1 0.70", "113 In3 0.970 2.63 0.7 0.22", "114 In4 0.979 1.85 0.7 1.10", "115 In3Zn 1.000 1.75 0.9 0.69", "116 In3Ga 0.966 2.50 0.7 1.29", "117 In4 0.969 2.60 0.8 0.83", "118 In4 0.975 2.43 1.1 0.81", "119 In4 0.969 2.21 0.7 0.46", "120 In4 1.024 1.55 0.5 1.03", "121 In4 1.024 1.54 0.4 0.73", "122 In3 0.969 2.29 0.2 1.19", "123 In3Zn 0.978 2.10 0.9 1.37", "124 In2Ga 0.999 1.78 0.8 0.87", "125 In3 1.017 1.54 0.3 0.26", "126 In3Ga 0.992 1.74 0.7 0.68", "127 In3 0.989 1.91 0.6 0.52", "128 In2Ga 0.984 2.21 1.1 1.25", "129 In4 1.054 1.38 0.4 0.47", "130 In3Zn 0.973 2.00 0.4 1.12", "131 In4 0.983 1.94 0.4 0.78", "132 In4 1.011 1.64 0.6 0.41", "133 In4 0.980 2.18 1.1 1.55", "134 In4 0.994 1.80 0.4 1.67", "135 In4 0.982 1.77 1.1 0.72", "136 In3 0.978 2.04 1.4 0.75", "137 In2GaZn 0.983 1.80 0.7 1.30", "138 In3Ga 0.993 2.00 0.4 1.52", "139 In3 0.987 1.79 0.8 0.25", "140 In2GaZn 1.011 1.63 0.8 1.18", "141 In3 1.019 1.58 0.9 0.28", "142 In3 0.974 2.16 0.4 0.85", "143 In2Ga 0.966 2.53 2.1 0.39", "144 In2Ga 0.990 1.78 1.1 0.43", "145 In3 0.989 1.73 0.8 0.24", "146 InGaZn 0.975 2.28 0.3 0.87", "147 In3 0.985 1.82 1.0 0.50", "148 In3 0.972 2.58 0.4 0.00", "149 In4 0.983 1.84 0.6 0.96", "150 In4 0.999 1.70 1.1 1.05", "151 In4 0.977 1.86 1.0 0.67", "152 In3 0.971 2.67 0.2 0.81", "153 InGaZn 0.984 2.07 0.4 0.29", "154 In2Ga 1.034 1.62 0.5 0.80", "155 In4 0.972 1.96 0.8 0.14", "156 In3Zn 0.997 1.80 0.7 1.16", "157 In3Zn 1.031 1.60 0.5 2.10", "158 In3 0.982 1.97 0.9 0.89", "160 In3Zn 0.992 1.73 0.6 0.25", "161 In2Zn 0.983 2.08 0.4 0.64", "162 In4 0.969 2.82 0.7 1.29", "163 In4 0.989 1.83 1.1 0.34", "164 In4 0.992 1.81 1.0 0.56", "165 In3Zn 0.987 1.79 1.1 1.11", "166 In3 0.980 1.91 0.3 0.72", "167 In4 0.983 2.03 0.6 0.98", "168 In3Zn 1.034 1.46 0.3 0.93", "169 In3Zn 0.972 2.18 0.9 1.26", "170 In4 1.005 1.76 1.3 1.62", "171 In3Zn 1.020 1.60 0.8 1.04", "172 In3 1.003 1.68 1.1 0.90", "173 In4 0.970 2.42 0.7 0.56", "174 In3 0.988 1.85 0.6 0.51", "175 In2Ga 0.988 1.65 0.2 0.39", "176 In4 0.989 2.08 0.6 1.40"], "mean_eV": 0.8, "standard_deviation_eV": 0.39, "mean_by_metals_eV": {"In3": "0.57 at 25 sites", "In2Ga": "0.66 at 13 sites", "In4": "0.88 at 34 sites", "In3Zn": "0.94 at 15 sites", "In3Ga": "1.01 at 7 sites", "In2GaZn": "1.12 at 4 sites"}}, "O_on_which_no_minimum_was_kept": {"In4": 2}, "cell's_gap_eV": {"r²SCAN": 1.16}, "lowest_at_charge_+1": [{"site": "O 148 (In3)", "its_metals_in_the_perfect_film_(and_how_many_O_each_has)": "In at 2.07 Å (5 O), In at 2.12 Å (6 O), In at 2.14 Å (6 O)", "hydrogen_is": "a hydroxyl", "hydrogen": [{"nearest_O_Å": 0.972, "next_O_Å": 2.58, "between_those_O_Å": 3.02, "nearest_O's_metals": "In at 2.16 Å (5 O), In at 2.29 Å (6 O), In at 2.46 Å (6 O)", "Bader_charge_e": 0.6}], "H's_wavenumbers_cm⁻¹": [3663, 813, 706], "film's_change": {"furthest_move": "O by 0.41 Å"}, "notes": ["Converging it again in HSE06 moved an atom by 0.6 Å, to another structure, so that has no value."]}, {"site": "O 148 (In3)", "its_metals_in_the_perfect_film_(and_how_many_O_each_has)": "In at 2.07 Å (5 O), In at 2.12 Å (6 O), In at 2.14 Å (6 O)", "hydrogen_is": "a hydroxyl", "hydrogen": [{"nearest_O_Å": 0.975, "next_O_Å": 2.29, "between_those_O_Å": 3.19, "nearest_O's_metals": "In at 2.21 Å (5 O), In at 2.30 Å (6 O), In at 2.46 Å (6 O)", "Bader_charge_e": 0.58}], "H's_wavenumbers_cm⁻¹": [3580, 928, 791], "film's_change": {"furthest_move": "O by 1.06 Å", "move_over_0.5_Å": "8 O, 1 Ga and 2 In", "bonds_broken": "3 In–O and 1 Ga–O", "bonds_made": "6 In–O"}, "formation_energy_eV": {"r²SCAN": -1.48}}, {"site": "O 155 (In4)", "its_metals_in_the_perfect_film_(and_how_many_O_each_has)": "In at 2.10 Å (6 O), In at 2.24 Å (6 O), In at 2.28 Å (6 O), In at 2.37 Å (6 O)", "hydrogen_is": "a hydroxyl", "hydrogen": [{"nearest_O_Å": 0.972, "next_O_Å": 1.96, "between_those_O_Å": 2.93, "nearest_O's_metals": "In at 2.14 Å (6 O), In at 2.25 Å (6 O), In at 2.42 Å (6 O)", "Bader_charge_e": 0.57}], "H's_wavenumbers_cm⁻¹": [3573, 925, 792], "film's_change": {"furthest_move": "O by 0.86 Å", "move_over_0.5_Å": "3 O and 1 In", "bonds_broken": "3 In–O", "bonds_made": "1 In–O"}, "formation_energy_eV": {"r²SCAN": -1.45}}], "lowest_H⁻_at_charge_−1,_from_174_starts": [{"hydrogen_is": "H on metal", "hydrogen": [{"nearest_O_Å": 2.751, "its_metals": "In at 1.74 Å (4 O), Zn at 2.19 Å (4 O)", "Bader_charge_e": -0.37}], "H's_wavenumbers_cm⁻¹": [1657, 607, 532], "film's_change": {"furthest_move": "O by 2.14 Å", "move_over_0.5_Å": "5 O and 3 In", "bonds_broken": "7 In–O and 1 Ga–O", "bonds_made": "6 In–O"}, "atoms_within_3.5_Å_xyz": "H 0.00 0.00 0.00; In -0.61 -1.07 1.24; Zn 1.75 1.23 -0.49; O 0.02 -2.24 -1.60; O 2.42 0.45 1.25; O 0.53 2.51 -1.31; O 2.41 -0.08 -1.77; O -0.34 0.47 2.96; Ga 1.83 -1.77 -1.62; O -2.00 -0.13 -2.28; In -1.30 1.77 -2.19; O -2.09 2.35 -0.31; O -2.62 -0.74 1.92; O 0.92 -1.96 2.55; O 2.05 -2.80 -0.07; O -0.89 -3.21 0.97; In -0.51 3.44 0.36", "formation_energy_eV": {"r²SCAN": 0.61}, "notes": ["It came from the search at a single site, whose runs are in that one's record.", "The film doesn't go back once this form is undone, but in r²SCAN stays 0.36 eV over where it began, which could hide a gain of its own."]}, {"hydrogen_is": "H on metal", "hydrogen": [{"nearest_O_Å": 2.789, "its_metals": "In at 1.76 Å (4 O)", "Bader_charge_e": -0.39}], "H's_wavenumbers_cm⁻¹": [1604, 612, 477], "film's_change": {"furthest_move": "O by 2.38 Å", "move_over_0.5_Å": "4 O, 1 Zn and 2 In", "bonds_broken": "5 In–O and 1 Zn–O", "bonds_made": "2 In–O and 1 Zn–O"}, "atoms_within_3.5_Å_xyz": "H 0.00 0.00 0.00; In -0.65 1.31 -0.99; In 2.50 -0.04 -1.18; O 1.09 0.97 -2.38; Zn 1.42 1.52 1.98; O -2.05 -1.18 1.63; O 2.41 1.56 0.29; O -0.08 0.84 2.87; O -1.69 -2.01 -1.65; O -2.74 1.48 -0.35; Ga -0.77 -0.87 2.96; In 0.17 -2.95 -1.26; O -0.02 3.25 -0.75; O 0.77 -1.86 2.71; O 1.90 -1.97 -2.02", "formation_energy_eV": {"r²SCAN": 0.82}}, {"hydrogen_is": "H on metal", "hydrogen": [{"nearest_O_Å": 2.674, "its_metals": "In at 1.76 Å (5 O)", "Bader_charge_e": -0.39}], "H's_wavenumbers_cm⁻¹": [1640, 614, 535], "film's_change": {"furthest_move": "In by 0.35 Å"}, "formation_energy_eV": {"r²SCAN": 0.94}}], "level_(+1/−1)_with_H⁻_alone_at_−1,_from_the_conduction_edge_eV": {"r²SCAN": 1.1}, "methods_agree_on_its_sign": true, "lowest_hydroxyls_beside_two_trapped_electrons_at_charge_−1,_from_365_starts": [{"hydrogen_is": "a hydroxyl", "hydrogen": [{"nearest_O_Å": 0.972, "next_O_Å": 2.38, "between_those_O_Å": 2.77, "nearest_O's_metals": "In at 2.19 Å (6 O), In at 2.39 Å (6 O), In at 2.42 Å (6 O)", "Bader_charge_e": 0.52}], "trapped_electrons": {"of_the_highest_filled_level": "In with 4 O has 23% (and gains 0.82 e), In with 5 O has 8% (and gains 0.25 e)", "closest_of_those_metals": "In–In at 2.98 Å, against 3.52 in the perfect film"}, "H's_wavenumbers_cm⁻¹": [3556, 922, 637], "film's_change": {"furthest_move": "O by 2.58 Å", "move_over_0.5_Å": "5 O and 2 In", "bonds_broken": "7 In–O and 1 Ga–O", "bonds_made": "7 In–O"}, "formation_energy_eV": {"r²SCAN": 0.06}, "notes": ["Here, in r²SCAN, the highest filled level lies over the conduction edge or within 0.3 eV of it, so in a larger cell the band may take its electrons.", "It came from the search at a single site, whose runs are in that one's record.", "The film doesn't go back once this form is undone, but in r²SCAN stays 0.60 eV over where it began, which could hide a gain of its own."]}, {"hydrogen_is": "a hydroxyl", "hydrogen": [{"nearest_O_Å": 0.972, "next_O_Å": 2.47, "between_those_O_Å": 2.81, "nearest_O's_metals": "In at 2.19 Å (6 O), In at 2.38 Å (6 O), In at 2.39 Å (6 O)", "Bader_charge_e": 0.51}], "trapped_electrons": {"of_the_highest_filled_level": "In with 4 O has 22% (and gains 0.80 e), In with 5 O has 9% (and gains 0.28 e)", "closest_of_those_metals": "In–In at 2.99 Å, against 3.52 in the perfect film"}, "H's_wavenumbers_cm⁻¹": [3546, 902, 634], "film's_change": {"furthest_move": "O by 2.60 Å", "move_over_0.5_Å": "3 O and 2 In", "bonds_broken": "5 In–O and 1 Ga–O", "bonds_made": "6 In–O"}, "atoms_within_3.5_Å_xyz": "H 0.00 0.00 0.00; O 0.32 -0.45 -0.80; In -0.84 1.75 1.39; O -0.43 2.26 -0.89; In -1.38 -1.67 -1.44; In 2.49 -0.96 0.04; In 1.25 1.49 -1.86; O 2.40 1.14 0.68; O 1.31 -1.95 1.48; In 0.55 -0.48 2.82; O -1.93 0.26 -2.41; O -2.86 -1.50 0.33; O -2.85 1.58 0.22; Ga -2.29 1.85 -1.52; O -1.19 -1.75 2.72; O 3.04 0.20 -1.64", "formation_energy_eV": {"r²SCAN": 0.15}, "notes": ["Here, in r²SCAN, the highest filled level lies over the conduction edge or within 0.3 eV of it, so in a larger cell the band may take its electrons.", "The film doesn't go back once this form is undone, but in r²SCAN stays 0.60 eV over where it began, which could hide a gain of its own."]}, {"hydrogen_is": "a hydroxyl", "hydrogen": [{"nearest_O_Å": 0.967, "next_O_Å": 2.57, "between_those_O_Å": 2.8, "nearest_O's_metals": "In at 2.21 Å (5 O), In at 2.23 Å (6 O), In at 2.34 Å (6 O)", "Bader_charge_e": 0.54}], "trapped_electrons": {"of_the_highest_filled_level": "In with 3 O has 26% (and gains 0.85 e), In with 4 O has 8% (and gains 0.23 e)", "closest_of_those_metals": "In–In at 2.87 Å, against 3.13 in the perfect film"}, "H's_wavenumbers_cm⁻¹": [3665, 712, 591], "film's_change": {"furthest_move": "O by 1.53 Å", "move_over_0.5_Å": "3 O", "bonds_broken": "4 In–O", "bonds_made": "1 In–O"}, "atoms_within_3.5_Å_xyz": "H 0.00 0.00 0.00; O 0.74 0.22 -0.59; In -2.02 0.79 1.36; O -0.56 -2.19 -1.22; In 0.20 -0.55 -2.61; In 1.10 2.29 -1.27; In 2.80 -0.19 0.42; O 1.87 0.39 2.19; In 0.32 -3.10 0.47; O 2.20 -2.22 0.43; Ga 0.56 -0.52 3.09; In -2.42 1.65 -1.36; O -0.81 2.97 -0.98; O -0.92 0.60 3.07; O -0.17 -2.13 2.47; O 1.52 1.10 -2.90; O 2.89 1.91 -0.32", "formation_energy_eV": {"r²SCAN": 0.37}, "notes": ["Here, in r²SCAN, the highest filled level lies over the conduction edge or within 0.3 eV of it, so in a larger cell the band may take its electrons."]}], "that_level_with_the_lower_of_H⁻_and_a_hydroxyl_beside_two_trapped_electrons_eV": {"r²SCAN": 0.83}, "methods_agree_on_that_one's_sign": true, "note_on_it": "In r²SCAN it rests on a shallow trap, whose electrons the band may take in a larger cell.", "notes": ["The defect was undone at 60 minima of charge +1, and the film gained under 0.05 eV at each."], "run_times": ["rough r²SCAN relaxations of a search, in our DFT code, 40 runs (178 atoms): 235 to 1,000 s each on 8 vCPUs (AMD EPYC, Intel Xeon).", "rough r²SCAN relaxations of a search, in our DFT code, 43 runs (177 to 178 atoms): 9 to 89 s each on one H200.", "r²SCAN single points at the search's sites, with the search for lower states, in our DFT code, 5 runs (178 atoms): 30 to 121 s each on one H200.", "r²SCAN single points at the search's sites, with the search for lower states, in our DFT code (178 atoms): 18 s on one H100.", "r²SCAN relaxation and single point, in our DFT code, 10 runs (177 to 178 atoms): 12 to 21 s each on one H200.", "single points in HSE06, DD-PBE0, HISS, with the search for lower states, in our DFT code, 21 runs (177 to 178 atoms): 39 to 74 s each on one H200.", "HSE06 relaxation and single point, in our DFT code, 10 runs (177 to 178 atoms): 22 to 37 s each on one H200.", "single points in r²SCAN, HSE06, DD-PBE0, HISS, with the search for lower states, in our DFT code (177 atoms): 148 s on one H200.", "single points in HSE06, with the search for lower states, in our DFT code (177 atoms): 44 s on one H200.", "the whole cell's rough r²SCAN force constants, by finite differences, in our DFT code, 18 runs (178 atoms): 142 to 212 s each on one H200.", "r²SCAN saddle search and single point, in our DFT code, 11 runs (178 atoms): 13 to 21 s each on one H200.", "HSE06 saddle search and single point, in our DFT code, 11 runs (178 atoms): 40 to 98 s each on one H200.", "the molecule H₂ in each method, in our DFT code (2 atoms): 65 s on one H200.", "r²SCAN relaxation and single point, in our DFT code, 4 runs (177 to 178 atoms): 178 to 1,156 s each on 8 vCPUs (AMD EPYC, Intel Xeon).", "single points in HSE06, DD-PBE0, HISS, with the search for lower states, in our DFT code, 8 runs (178 atoms): 42 to 64 s each on one H100.", "HSE06 relaxation and single point, in our DFT code, 3 runs (178 atoms): 27 to 29 s each on one H100.", "the whole cell's rough r²SCAN force constants, by finite differences, in our DFT code, 6 runs (178 atoms): 166 to 221 s each on one H100.", "r²SCAN saddle search and single point, in our DFT code, 5 runs (178 atoms): 256 to 298 s each on 8 vCPUs (AMD EPYC).", "HSE06 saddle search and single point, in our DFT code, 5 runs (178 atoms): 38 to 96 s each on one H100.", "r²SCAN force constants by finite differences, in our DFT code, 9 runs (178 atoms): 11 to 22 s each on one H200.", "r²SCAN force constants by finite differences, in our DFT code, 3 runs (178 atoms): 383 to 534 s each on 8 vCPUs (AMD EPYC).", "rough r²SCAN relaxations of a search, in our DFT code, 97 runs (177 to 178 atoms): 195 to 3,145 s each on 4 vCPUs (AMD EPYC, Intel Xeon)."]}